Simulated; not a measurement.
{"formula": "Na2CaZrSi2O7F2", "space_group": "P2_1/c", "property": "point defect", "of": {"defect": "Al on Zr's site"}, "method": {"name": "HSE06 supercell at one k-point, with the atoms held where r²SCAN left them after a search in PBEsol, and corrected for its size", "program": "VASP 6.6.1, with our DFT code for the band gap and the permittivities, and pydefect 0.10.1 for the correction", "known_error": "Only two deep acceptors' levels were checked, which were 0.06 and 0.13 eV deeper than measured; it binds localised holes less deeply than our study in r²SCAN, by up to 2 eV in the widest gaps."}, "notes": ["Charges from +1 to −1 were calculated, in a supercell of 120 atoms whose images lie 12.4 Å apart. There, at one mean-value k-point, away from Γ, VASP relaxed nine defect structures with PBEsol, and then, with r²SCAN, the best at each charge that the defect held. A relaxation stops, often at its first step in the second functional, once it is predicted to gain under 4 meV more in the first or 8 meV in the second, and that gain is counted. One that runs out of steps may have up to 50 meV left. The size correction (after Kumagai and Oba) uses a static permittivity of 7.4 to 13.1 by axis.", "Only the nearest neighbours are listed, so longer bonds may be left out.", "The remaining notes are on the crystal's structure and ground state.", "The gap in r²SCAN is typically 20 to 30% too narrow, by our tests."], "caution": "Some of these results are doubtful; see the notes after them.", "values": {"host_band_gap_eV": 6.73, "stable_charges": [0, -1], "further_charges_may_be_stable": true, "transition_levels": [{"charges": "0/-1", "above_valence_band_eV": 1.02, "below_conduction_band_eV": 5.72}]}, "structure": {"cell": {"a": 7.276, "b": 10.495, "c": 10.018, "beta": 89.93}, "sites": [["Na", "4e", 0.1139, 0.0743, 0.1182], ["Na", "4e", 0.3721, 0.5648, 0.3781], ["Ca", "4e", 0.1278, 0.7017, 0.1076], ["Zr", "4e", 0.3735, 0.197, 0.3892], ["Si", "4e", 0.097, 0.1193, 0.6697], ["Si", "4e", 0.3457, 0.6203, 0.8345], ["O", "4e", 0.1253, 0.6507, 0.8382], ["O", "4e", 0.1343, 0.5194, 0.226], ["O", "4e", 0.1625, 0.143, 0.5156], ["O", "4e", 0.1666, 0.2363, 0.7648], ["O", "4e", 0.381, 0.0245, 0.2861], ["O", "4e", 0.4126, 0.6464, 0.9859], ["O", "4e", 0.4221, 0.7285, 0.7333], ["F", "4e", 0.1331, 0.611, 0.5168], ["F", "4e", 0.3742, 0.1267, 0.9879]], "relaxed_in": "r²SCAN", "starting_structure": "a measured one from the Crystallography Open Database"}, "ground_state": {"method": "r²SCAN", "program": "our DFT code", "energy_above_hull_meV_per_atom": 0, "magnetic_order": "none"}, "notes_on_the_results": {"notes": ["VASP then ran HSE06 on two of the defect's structures and on the perfect cell, with the atoms held. Those are the states that were stable in r²SCAN or might become so, and the hybrid hasn't tested any other charge. The valence-band top is the perfect cell's highest level, moved by r²SCAN's step from its k-point to the true top, and the gap of 6.7 eV is HSE06's by our DFT code.", "As the Fermi level rises through the gap, the defect's charge goes from 0 to −1. (0/−1) lies 1.02 eV above the valence-band top and 5.72 eV below the conduction-band bottom. No positive state was found to be stable in the gap (but no starting structure put a second hole into the first one's distortion).", "Counting from the valence-band top, the study from r²SCAN's energies, in the same gap, has (0/−1) at 1.93 eV. That study's energy at a charge of 0 isn't plain r²SCAN's, whose self-interaction tends to spread a carrier. The trapped hole's energy is taken from its orbital, as calculated in the same structure without that carrier.", "At a charge of −1, it has 1 F at 1.89 Å and 5 O at 1.95 Å, where Zr had 5 O at 2.08 Å and 1 F at 2.10 Å. At a charge of 0, with one unpaired electron and 69% of the atoms' spin on one O, it has 1 F at 1.85 Å and 5 O at 1.86 to 2.07 Å, where Zr had 5 O at 2.08 Å and 1 F at 2.10 Å.", "With self-interaction taken out, the study in r²SCAN traps a hole 1.93 eV from the valence-band top, at a charge of 0. Methods can differ by half an eV or more on such a carrier, even on one structure.", "HSE06 often makes so wide a gap too narrow, by a few tenths of an eV or, in the widest, by over 2 eV, so levels may lie further from one edge or both than is given, and one just inside the true gap may be missed."]}, "run_times": {"this_property": ["Our DFT code, r²SCAN single point (60 atoms, 16 k-points): 8 s on 16 vCPUs (AMD EPYC).", "Our DFT code, HSE06 single point with band energies (60 atoms, 12 k-points, bands at 3 k-points): 5.2 min on 32 vCPUs (Intel Xeon).", "Our DFT code, r²SCAN single point with band energies (60 atoms, 36 k-points, bands at 4 k-points): 39 s on 16 vCPUs (Intel Xeon).", "Our DFT code, r²SCAN DFPT Γ-point phonons, permittivity and Born charges with their ground state (60 atoms, 16 k-points, further k-points of its own for the field's response): 7.2 min on 16 vCPUs (Intel Xeon).", "pydefect, finite-size charge corrections, 19 runs: 2 to 3 s each on 4 vCPUs, summing to 44 s.", "Its runs, timed or not, include those on the perfect crystal, and the semilocal search for the defect's structures."]}}